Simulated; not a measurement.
{"material": "amorphous As₁₇Ge₁₄Se₅₇Te₁₂", "nominal_atomic_percent": {"As": 17.0, "Ge": 14.0, "Se": 57.0, "Te": 12.0}, "how_its_cells_were_made": "A learned potential (a NEP) cooled 6 melts of about 100 atoms (starting temperature 1200 K) at 0.7 K/ps, under 0.3 GPa, and another, PET-MAD, annealed them. VASP, in r²SCAN+rVV10 without spin, then relaxed each glass's atoms and volume at 0 K. The melts were cooled under a load, which was chosen to bring six trial glasses near their measured densities. So fast a quench leaves more disorder than a real glass has, and the composition may really crystallise or unmix.", "cell": "Number 6 of 6. One cell's values scatter about the glass's.", "atoms_in_the_cell": {"As": 18, "Ge": 14, "Se": 58, "Te": 12}, "structure": {"method": "A learned potential's quench, last relaxed in r²SCAN+rVV10 by our DFT code.", "cubic_cell_side_angstrom": 14.713, "positions_angstrom": {"As": [[12.54, 2.71, 10.8], [6.85, 13.39, 10.62], [8.17, 7.49, 8.69], [5.73, 1.68, 8.79], [6.65, 9.74, 6.08], [4.4, 11.97, 3.69], [12.65, 10.69, 0.25], [7.99, 9.96, 10.97], [10.57, 5.77, 1.48], [13.2, 0.86, 9.25], [8.41, 3.65, 5.14], [8.17, 11.65, 3.45], [4.91, 7.31, 12.49], [12.16, 8.52, 2.65], [11.63, 12.98, 4.24], [14.36, 13.72, 13.97], [9.57, 4.84, 10.41], [5.15, 5.74, 1.75]], "Ge": [[0.67, 5.37, 7.87], [1.84, 6.26, 14.15], [0.53, 2.37, 2.93], [10.84, 1.08, 5.56], [11.21, 8.24, 10.07], [7.67, 5.44, 14.09], [14.06, 2.87, 5.71], [1.35, 11.91, 7.09], [1.3, 2.64, 14.71], [3.78, 13.31, 9.04], [3.16, 14.17, 14.62], [4.22, 4.9, 9.67], [5.79, 12.67, 0.39], [0.42, 12.82, 10.51]], "Se": [[6.74, 10.21, 12.91], [4.3, 7.23, 10.14], [12.21, 1.5, 12.84], [7.77, 0.51, 9.33], [7.07, 7.02, 1.06], [7.04, 6.35, 11.98], [11.71, 5.91, 10.24], [14.04, 1.74, 0.98], [10.04, 9.07, 11.96], [4.19, 0.58, 10.27], [14.07, 9.84, 2.06], [10.18, 8.78, 8.0], [14.15, 11.98, 8.52], [2.57, 6.28, 6.74], [11.02, 0.41, 3.28], [2.6, 13.92, 7.06], [6.41, 12.76, 4.71], [6.01, 3.49, 10.4], [13.53, 8.8, 10.25], [5.25, 5.62, 4.18], [1.76, 6.44, 1.83], [12.1, 13.97, 6.42], [4.89, 14.58, 1.53], [0.49, 0.45, 10.58], [13.42, 6.34, 6.91], [3.73, 7.7, 1.79], [10.03, 5.39, 13.87], [14.1, 11.81, 12.41], [0.7, 3.0, 7.65], [11.2, 3.58, 2.18], [2.59, 11.84, 10.49], [1.33, 13.12, 0.95], [6.51, 3.36, 14.36], [10.36, 2.63, 9.85], [4.31, 12.59, 13.25], [12.58, 13.04, 0.76], [11.65, 13.89, 9.82], [8.55, 1.44, 6.16], [9.57, 12.27, 5.3], [2.21, 3.94, 10.55], [0.73, 5.75, 10.21], [11.77, 3.11, 6.29], [0.09, 0.85, 4.67], [5.81, 12.16, 8.78], [6.76, 7.43, 6.75], [8.76, 5.23, 8.16], [7.83, 9.31, 4.08], [0.37, 11.6, 4.95], [10.64, 9.99, 1.37], [5.25, 10.75, 1.81], [8.9, 12.16, 10.32], [0.23, 4.56, 13.71], [3.92, 5.32, 13.48], [2.59, 1.32, 13.23], [4.16, 4.62, 7.31], [12.76, 6.73, 1.11], [2.67, 2.7, 1.96], [14.52, 4.38, 3.95]], "Te": [[1.3, 8.66, 13.26], [9.12, 0.36, 0.34], [8.69, 3.2, 2.6], [4.1, 9.49, 5.11], [13.27, 10.03, 5.79], [8.01, 1.8, 12.97], [5.91, 3.19, 4.44], [10.57, 14.34, 12.19], [14.5, 7.68, 5.02], [8.2, 12.51, 14.2], [2.99, 9.95, 7.66], [13.45, 7.86, 12.72]]}}, "density": {"method": "The volume that VASP's r²SCAN+rVV10 gave after the learned potential's quench.", "known_error": "It was about 4% under the measured density in 32 chalcogenide glasses and films.", "g_per_cm3": 4.42}, "thermal_conductivity": {"method": "Calculated by the harmonic theory of Allen and Feldman, in r²SCAN+rVV10 without spin, by our plane-wave PAW DFT code. That relaxed the cell's atoms again at its volume, to 0.003 eV/Å, and found its force constants by perturbation theory, at 300 eV and Γ. They were interpolated to 4×4×4 wavevectors, with the long-ranged forces of the Born charges. A mode's diffusivity sums its couplings to the others by the heat flux, and we gave that sum's delta function a Gaussian's standard deviation of 0.36 meV, which is four spacings of the lower half of the modes. The modes have Bose–Einstein statistics, and the structure is frozen at every temperature. Anharmonicity, the long free paths of sound waves, any electrons' heat and a film's interfaces are left out.", "known_error": "It usually reads low, and it failed its check on changes. For about 35 chalcogenide glasses and films at room temperature, it gave a median of about 0.75 of the measured value, and 0.6 to 1.15 for eight in ten. Most bulk selenides read about 0.7, as did Ge₂Sb₂Te₅, the best-measured film, while one laboratory's films and two Te-rich glasses mostly read high. It followed the changes among bulk Ge–Ga–Se glasses, but among like tellurides it did worse than assuming none. Other temperatures are unchecked, and many such glasses soften or crystallise below 600 K.", "at_300_k_w_per_m_k": 0.134, "along_x_y_and_z_at_300_k_w_per_m_k": [0.137, 0.134, 0.133], "by_temperature_w_per_m_k": {"100 K": 0.122, "150 K": 0.129, "200 K": 0.132, "250 K": 0.134, "300 K": 0.134, "400 K": 0.135, "500 K": 0.136, "600 K": 0.136}}, "dielectric_response": {"method": "Perturbation theory in r²SCAN+rVV10 by our DFT code, on one shifted k-point, with the ions' part from the harmonic modes at Γ. One soft mode can dominate that part in a cell.", "known_error": "These weren't checked against measurements, and defect levels in a quenched cell's gap can inflate them. In 99 chalcogenide cells the electronic constant was a median 6% above that of a method in VASP, and the static one 9%.", "electronic_dielectric_constant": 7.71, "static_dielectric_constant": 11.1, "mean_born_charges_e": {"As": 1.64, "Ge": 2.47, "Se": -1.17, "Te": 0.3}}, "run_times": ["r²SCAN+rVV10 relaxation, perturbation theory with a field and Allen–Feldman sums in our DFT code (102 atoms): 2,493 s on 16 vCPUs (AMD EPYC)."]}